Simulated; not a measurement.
{"formula": "C14H14N2O6Sn", "space_group": "C2/c", "property": "band gap", "method": {"name": "HSE06, without phonons or spin–orbit coupling, but for the values that name the coupling", "program": "dft", "known_error": "In our tests on crystals of molecules or rare-gas atoms, HSE06's gap was 2 to 4.6 eV narrower than our G₀W₀'s and 3.8 narrower than one measured band gap, though 0.3 above one edge of absorption."}, "notes": ["The change that spin–orbit coupling makes to the gap is from HSE06 made self-consistent with it.", "Coordinates of k are in the reciprocal axes of the conventional cell."], "structure": {"cell": {"a": 9.101, "b": 13.156, "c": 12.755, "beta": 109.1}, "sites": [["N", "8f", 0.2008, 0.1197, 0.1759], ["H", "8f", 0.0474, 0.434, 0.5735], ["H", "8f", 0.0682, 0.1788, 0.8914], ["H", "8f", 0.1087, 0.1629, 0.4704], ["H", "8f", 0.1029, 0.4244, 0.3807], ["H", "8f", 0.1782, 0.0612, 0.4059], ["H", "8f", 0.1736, 0.0351, 0.6848], ["H", "8f", 0.2667, 0.184, 0.4183], ["Sn", "4e", 0, 0.1841, 0.25], ["C", "8f", 0.0513, 0.4192, 0.8991], ["C", "8f", 0.093, 0.319, 0.8857], ["C", "8f", 0.1356, 0.4974, 0.8747], ["C", "8f", 0.1585, 0.1429, 0.4064], ["C", "8f", 0.2192, 0.303, 0.8473], ["C", "8f", 0.2312, 0.3012, 0.1699], ["C", "8f", 0.2397, 0.0246, 0.1624], ["O", "8f", 0.014, 0.2408, 0.908], ["O", "8f", 0.1167, 0.3113, 0.2068], ["O", "8f", 0.1973, 0.125, 0.8522]], "relaxed_in": "r²SCAN+rVV10", "starting_structure": "a measured one from the Crystallography Open Database"}, "values": {"band_gap_eV": 4.21, "gap_type": "indirect, but nearly direct", "valence_top_at": "Γ", "conduction_bottom_at": "zone-boundary point k = (0.5, 0.5, 0)", "least_direct_gap_eV": 4.24, "least_direct_gap_at": "zone-boundary point k = (0.5, 0.5, −0.5)", "band_gap_with_spin_orbit_eV": 4.21, "least_direct_gap_with_spin_orbit_eV": 4.24}, "ground_state": {"method": "r²SCAN+rVV10", "program": "dft", "energy_above_hull_meV_per_atom": 212, "band_gap_eV": 3.39, "band_gap_with_spin_orbit_eV": 3.39, "magnetic_order": "none"}, "notes_on_the_results": {"notes": ["The remaining notes are on the crystal's structure and ground state.", "Its volume ends 7% smaller than in the measured structure from which it began. The calculation leaves out thermal and zero-point expansion."]}, "run_times": {"this_property": ["HSE06 single point with band energies (74 atoms, 8 k-points, bands at 5 k-points): 45 s on 32 vCPUs (Intel Xeon).", "HSE06 single point with band energies (74 atoms, 9 k-points, bands at 3 k-points): 58 s on 16 vCPUs (Intel Xeon).", "HSE06+SOC single point with band energies (74 atoms, 9 k-points, bands at 3 k-points): 5.5 min on 32 vCPUs (Intel Xeon).", "Together these used 3.6 vCPU-hours."]}}